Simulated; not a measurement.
{"formula": "LiBaCrF6", "space_group": "P2_1/c", "property": "band gap", "method": {"name": "HSE06, without phonons or spin–orbit coupling", "program": "dft", "known_error": "In our tests on 44 magnetic insulators of 3d metals, HSE06 missed the measured gap, mostly an edge of absorption, by 0.7 eV on average, and was usually too wide."}, "notes": ["The least direct gap is taken within one spin.", "Excitations within a partly filled d shell can absorb light far below this gap.", "Coordinates of k are in the reciprocal axes of the conventional cell.", "The remaining notes are on the crystal's structure and ground state.", "r²SCAN+U can choose the wrong magnetic order, or give one to a crystal that really has none."], "caution": "The crystal's structure or ground state is in some doubt; see the notes after the results.", "values": {"band_gap_eV": 5.9, "gap_type": "indirect, but nearly direct", "valence_top_at": "Γ", "conduction_bottom_at": "zone-boundary point k = (0.5, 0, 0)", "least_direct_gap_eV": 5.92, "least_direct_gap_at": "zone-boundary point k = (0.5, 0, 0)", "sizes_of_the_largest_moments_within_atomic_spheres_μB": {"Cr": 2.41}}, "structure": {"cell": {"a": 5.379, "b": 10.381, "c": 8.618, "beta": 91.04}, "sites": [["Li", "4e", 0.2403, 0.0899, 0.1791], ["Ba", "4e", 0.3021, 0.6862, 0.0029], ["Cr", "4e", 0.2393, 0.0876, 0.7685], ["F", "4e", 0.077, 0.6598, 0.6941], ["F", "4e", 0.1032, 0.5826, 0.2922], ["F", "4e", 0.1649, 0.0921, 0.5504], ["F", "4e", 0.3398, 0.104, 0.979], ["F", "4e", 0.3971, 0.2476, 0.242], ["F", "4e", 0.4605, 0.5053, 0.7989]], "relaxed_in": "r²SCAN+U (U = 1 eV on Cr)", "starting_structure": "a calculated one from the Materials Project"}, "ground_state": {"method": "r²SCAN+U", "program": "dft", "energy_above_hull_meV_per_atom": 3, "band_gap_eV": 4.14, "magnetic_order": "ferromagnetic", "kind_of_order_is_decided_in_this_method": false}, "notes_on_the_results": {"notes": ["Both edges belong to the majority spin.", "The remaining notes are on the crystal's structure and ground state.", "The magnetic order is undecided, since the lowest states are too close to rank with confidence.", "The gap depends on the order: in r²SCAN+U and on the same k-points, another state, with opposed spins and no net moment, has a gap that is 0.10 eV wider."]}, "run_times": {"this_property": ["HSE06 single point with band energies (36 atoms, 12 k-points, bands at 8 k-points, spin-polarised): 2.2 min on 16 vCPUs (AMD EPYC)."]}}